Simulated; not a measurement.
{"formula": "Mg4PdPtSi2", "space_group": "P-6m2", "property": "Bader charges", "method": {"name": "r²SCAN, with Bader's analysis of the density", "program": "our DFT code", "known_error": "In our tests on over 100 crystals, our DFT code's and VASP's mean charges of an element differed by 0.01 e in the median, and by about 0.3 e at most, in perchlorates, where our DFT code's match a calculation with all the electrons."}, "notes": ["Sites are numbered by element in the order of the structure's list, and are given only where an element's atoms differ by 0.05 e or more.", "A Bader charge is not an oxidation state: in a salt it's usually smaller, and in an alloy it also counts how the atoms share the space.", "Our own script averages the atoms' charges, and gives any maximum of the density on a bond between two like atoms of a non-metal or metalloid to those atoms.", "Electrons between the atoms, as in an electride, count as an atom's unless the density has a maximum there.", "The values leave out spin–orbit coupling."], "structure": {"cell": {"a": 4.279, "c": 8.559}, "sites": [["Mg", "2g", 0, 0, 0.3354], ["Mg", "2h", "1/3", "2/3", 0.1648], ["Pd", "1a", 0, 0, 0], ["Pt", "1d", "1/3", "2/3", 0.5], ["Si", "1e", "2/3", "1/3", 0], ["Si", "1f", "2/3", "1/3", 0.5]], "relaxed_in": "r²SCAN", "starting_structure": "a calculated one from the Open Quantum Materials Database"}, "values": {"mean_charges_e": {"Mg": 1.56, "Pd": -2.48, "Pt": -3.11, "Si": -0.32}, "charges_of_unlike_sites_e": {"Si1": -0.63, "Si2": -0.02}, "mean_basin_volumes_Å3": {"Mg": 6.3, "Pd": 32.0, "Pt": 35.9, "Si": 21.3}}, "ground_state": {"method": "r²SCAN", "program": "our DFT code", "energy_above_hull_meV_per_atom": 21, "magnetic_order": "none"}, "run_times": {"this_property": ["Our DFT code, r²SCAN single point with Bader charges (8 atoms, 864 k-points): 19 s on 4 vCPUs (AMD EPYC)."]}}